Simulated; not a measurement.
{"formula": "Y2ZnIn2", "space_group": "C2/m", "property": "plasma frequency and Fermi velocity", "method": {"name": "r²SCAN", "program": "The DFT code and BoltzTraP2 26.3.1", "known_error": "In our tests on 28 metals, its plasma frequencies missed the measured ones by 13% in the median and were mostly too high, most of all in the magnets Fe and FeSn, at 1.7 and 2.6 times the measured."}, "notes": ["BoltzTraP2 interpolated the bands from 642 irreducible k-points. The sums over the Fermi surface are at 300 K, without spin–orbit coupling. The plasma frequency is Drude's, unscreened. All electrons are taken to have one mean free path λ, which isn't calculated. Correlations that make electrons heavier are left out.", "These are the figures of the magnetic order that is given, and can change much with that order."], "caution": "The crystal's structure or ground state is in some doubt; see the notes after the results.", "values": {"plasma_frequency_eV": 2.82, "rms_fermi_velocity_1e5_m_per_s": 4.1, "resistivity_times_mean_free_path_1e-16_ohm_m2": 27.3, "lowest_plasma_frequency_eV": 2.62, "highest_plasma_frequency_eV": 2.94, "resistivity_times_mean_free_path_along_best_axis_1e-16_ohm_m2": 25.1, "resistivity_times_mean_free_path_along_worst_axis_1e-16_ohm_m2": 30.1, "spin_polarisation_of_current_percent": 12}, "structure": {"cell": {"a": 11.104, "b": 4.582, "c": 10.906, "beta": 116.89}, "sites": [["Y", "4i", 0.0124, 0, 0.3307], ["Y", "4i", 0.1812, 0, 0.0994], ["Zn", "4i", 0.2786, 0, 0.6632], ["In", "4i", 0.3523, 0, 0.4353], ["In", "4i", 0.4748, 0, 0.1196]], "relaxed_in": "r²SCAN", "starting_structure": "a calculated one from the Alexandria database"}, "ground_state": {"method": "r²SCAN", "program": "dft", "energy_above_hull_meV_per_atom": 33, "magnetic_order": "ferromagnetic"}, "notes_on_the_results": {"notes": ["The plasma frequency is 2.94 eV along b, 2.88 at 14° from c and 2.62 at 14° from the normal to the bc plane, with a root mean square of 2.82.", "The resistivity times λ is 25.1 × 10⁻¹⁶ Ω m² along b, 27.1 at 8° from [10−1] and 30.1 at 6° from [101], with a harmonic mean of 27.3.", "The mean plasma frequency is 2.11 eV for the majority spin and 1.87 eV for the minority spin, which add in squares. In these sums the two spins have 0.29 and 0.16 states per eV and atom, with root-mean-square velocities of 3.82 and 4.55 × 10⁵ m/s. With one relaxation time, the current's spin polarisation is 12%, in favour of the majority spin.", "The remaining notes are on the crystal's structure and ground state.", "DFT often gives a metal weak moments that the real one lacks, so this one's may not be real."]}, "run_times": {"this_property": ["r²SCAN single point with band energies, 5 runs (10 atoms, 450 k-points, spin-polarised): from 39 s (bands at 86 k-points) to 61 s (bands at 320 k-points) on 16 vCPUs (AMD EPYC), summing to 4.4 min.", "BoltzTraP2, band interpolation and Boltzmann transport, 3 runs (10 atoms, 14 bands): from 5 s (86 irreducible k-points) to 7 s (642 irreducible k-points) on 4 vCPUs (AMD EPYC), summing to 18 s.", "Together these used 71 vCPU-minutes."]}}